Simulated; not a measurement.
{"formula": "Rh2GaAs", "space_group": "P2_1/c", "property": "plasma frequency and Fermi velocity", "method": {"name": "r²SCAN", "program": "The DFT code and BoltzTraP2 26.3.1", "known_error": "In our tests on 28 metals, its plasma frequencies missed the measured ones by 13% in the median and were mostly too high, most of all in the magnets Fe and FeSn, at 1.7 and 2.6 times the measured."}, "notes": ["BoltzTraP2 interpolated the bands from 627 irreducible k-points. The sums over the Fermi surface are at 300 K, without spin–orbit coupling. The plasma frequency is Drude's, unscreened. All electrons are taken to have one mean free path λ, which isn't calculated. Correlations that make electrons heavier are left out."], "structure": {"cell": {"a": 6.898, "b": 6.297, "c": 5.648, "beta": 89.97}, "sites": [["Rh", "4e", 0.1055, 0.2075, 0.4924], ["Rh", "4e", 0.3574, 0.7017, 0.0052], ["Ga", "4e", 0.3805, 0.0845, 0.1962], ["As", "4e", 0.1339, 0.5621, 0.3053]], "relaxed_in": "r²SCAN", "starting_structure": "a calculated one from the Alexandria database"}, "values": {"plasma_frequency_eV": 3.9, "rms_fermi_velocity_1e5_m_per_s": 4.73, "resistivity_times_mean_free_path_1e-16_ohm_m2": 16.2, "lowest_plasma_frequency_eV": 2.48, "highest_plasma_frequency_eV": 5.3, "resistivity_times_mean_free_path_along_best_axis_1e-16_ohm_m2": 9.31, "resistivity_times_mean_free_path_along_worst_axis_1e-16_ohm_m2": 35.1}, "ground_state": {"method": "r²SCAN", "program": "dft", "energy_above_hull_meV_per_atom": 61, "magnetic_order": "none"}, "notes_on_the_results": {"notes": ["The plasma frequency is 5.30 eV along a, 3.36 along b and 2.48 along c, with a root mean square of 3.90. On their own k-mesh, these sums have 0.40 states per eV and atom at the Fermi level.", "The resistivity times λ is 9.31 × 10⁻¹⁶ Ω m² along a, 20.2 along b and 35.1 along c, with a harmonic mean of 16.2."]}, "run_times": {"this_property": ["r²SCAN single point with band energies, 5 runs (16 atoms, 200 k-points): from 15 s (bands at 93 k-points) to 70 s (bands at 627 k-points) on 16 vCPUs, summing to 3.4 min.", "BoltzTraP2, band interpolation and Boltzmann transport, 3 runs (16 atoms, 6 bands): from 3 s (93 irreducible k-points) to 3 s (627 irreducible k-points) on 4 vCPUs (Intel Xeon), summing to 9 s.", "Together these used 55 vCPU-minutes."]}}